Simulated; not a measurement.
{"formula": "BaFeSi4O10", "space_group": "P4/ncc", "property": "the elastic constants, and the bulk, shear and Young's moduli", "method": {"name": "small strains, starting from the crystal as relaxed in vdW-DF2", "program": "VASP 6.6.1", "run_in": "vdW-DF2", "as_run": ["VASP strained the relaxed crystal, in vdW-DF2."], "by_quantity": ["bulk modulus: vdW-DF2, Hill's mean"], "in_general": "The cell is strained slightly along each independent direction, its atoms are relaxed, and the elastic constants are read from the stresses, in the ground state's own method and magnetic order. The moduli are Hill's means for a dense polycrystal at 0 K. They say how a perfect crystal gives at first, and nothing of when it yields or breaks. Our DFT code, VASP or ABINIT gives the forces and stresses, and our own scripts fit the constants to them. Outside our DFT code they also relax the atoms, and they correct VASP's stress for its cutoff."}, "notes": ["VASP strained the relaxed crystal, in vdW-DF2."], "structure": {"origin_choice": 2, "cell": {"a": 7.654, "c": 16.497}, "sites": [["Ba", "4b", 0.75, 0.25, 0], ["Fe", "4c", 0.25, 0.25, 0.0922], ["Si", "16g", 0.0177, 0.0663, 0.3449], ["O", "8f", 0.529, 0.471, 0.25], ["O", "16g", 0.0026, 0.2206, 0.8627], ["O", "16g", 0.0242, 0.113, 0.0912]], "relaxed_in": "vdW-DF2", "starting_structure": "a measured one from the Crystallography Open Database"}, "values": {"bulk_modulus_in_GPa": 82, "shear_modulus_in_GPa": 28, "Young's_modulus_in_GPa": 75}, "notes_on_the_results": {"notes": ["Elastic constants in GPa (atoms relaxed under strains of about 1%, x along a and y in the plane of a and b): C₁₁ = 157, C₁₂ = 84.1, C₁₃ = 53.5, C₃₃ = 88.8, C₄₄ = 19.3, C₆₆ = 38.6.", "A polycrystal, by Hill's mean: bulk modulus 81.9 GPa, shear modulus 27.9 GPa, Young's modulus 75.2 GPa, Poisson's ratio 0.35."]}, "run_times": {"this_calculation": ["The learned potential PET-OMat, finite-difference Hessian to precondition DFT's relaxation, 5 runs (64 atoms): 23 to 34 s each on 4 vCPUs (Intel Xeon), summing to 2.4 min.", "VASP, vdW-DF2 relaxation in a fixed cell for the elastic constants, 5 runs (64 atoms, 18 k-points, spin-polarised): from 18 min (2 steps) to 3.1 h (19 steps) on 32 vCPUs (AMD EPYC), summing to 7.8 h.", "Together these used 249 vCPU-hours."]}}